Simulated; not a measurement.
{"formula": "Sr3Au2Zn4", "space_group": "C2/m", "property": "Bader charges", "method": {"name": "r²SCAN, with Bader's analysis of the density", "program": "our DFT code", "known_error": "In our tests on over 100 crystals, our DFT code's and VASP's mean charges of an element differed by 0.01 e in the median, and by about 0.3 e at most, in perchlorates, where our DFT code's match a calculation with all the electrons."}, "notes": ["Sites are numbered by element in the order of the structure's list, and are given only where an element's atoms differ by 0.05 e or more.", "A Bader charge is not an oxidation state: in a salt it's usually smaller, and in an alloy it also counts how the atoms share the space.", "Our own script averages the atoms' charges, and gives any maximum of the density on a bond between two like atoms of a non-metal or metalloid to those atoms.", "Electrons between the atoms, as in an electride, count as an atom's unless the density has a maximum there.", "The values leave out spin–orbit coupling."], "structure": {"cell": {"a": 11.638, "b": 4.488, "c": 8.904, "beta": 104.36}, "sites": [["Sr", "2a", 0, 0, 0], ["Sr", "4i", 0.3297, 0, 0.3369], ["Au", "4i", 0.39, 0, 0.7254], ["Zn", "4i", 0.0499, 0, 0.3863], ["Zn", "4i", 0.2749, 0, 0.9457]], "relaxed_in": "r²SCAN", "starting_structure": "a calculated one from the Alexandria database"}, "values": {"mean_charges_e": {"Sr": 1.39, "Au": -1.32, "Zn": -0.38}, "charges_of_unlike_sites_e": {"Zn1": -0.3, "Zn2": -0.47}, "mean_basin_volumes_Å3": {"Sr": 20.1, "Au": 33.9, "Zn": 24.3}}, "ground_state": {"method": "r²SCAN", "program": "our DFT code", "energy_above_hull_meV_per_atom": 16, "magnetic_order": "none"}, "run_times": {"this_property": ["Our DFT code, r²SCAN single point with Bader charges (9 atoms, 450 k-points): 14 s on 16 vCPUs (AMD EPYC)."]}}